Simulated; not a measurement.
{"formula": "Sr2Mg2Zn3", "space_group": "C2/m", "property": "orbital make-up of the electronic states", "method": {"name": "r²SCAN, with Löwdin's projections of the states", "program": "our DFT code", "known_error": "In our tests on 61 crystals, our DFT code and VASP agreed within 0.05 eV on a centre and 1 point on a share nine times in ten, but another choice of orbitals often changes a share by 10 to 60% of itself, and typically moves a centre by 0.1 eV, or by 0.3 for an early metal's d and 0.7 for a metal's p."}, "notes": ["Our DFT code projects the states on free atoms' orbitals, made orthogonal by Löwdin's method, and our own script averages over energy, so counts and shares are approximate.", "A shell's centre is the mean energy of the middle 80% of its filled states, over all its element's atoms, and its marks are the means around their 10% and 90% points. Its count includes its share of the bonds, so a formally empty shell has one too.", "In our tests against measurement (in arXiv:1505.05245 and arXiv:2007.11150), r²SCAN put the d states of Zn and Cd 1.6 to 3.2 eV too high.", "Energies are from the Fermi level, and states are counted down to −17 eV. A shell may have gaps between its marks, so its centre is a mean and needn't be a level. Weight in a distant band can pull a mark far out, and the centre too.", "Densities of states are of both spins, and are converged to about 5%, except beside narrow peaks and in dips. Those at the Fermi level are averaged over about 0.1 eV, so beside a steep edge they take in its tail.", "The empty d shell of Sr is projected on for the shares, and not for the counts.", "The d shell of Sr is wide enough to take in part of the neighbours' states, so its weight at the Fermi level can be too high."], "caution": "Some of these results are doubtful; see the notes after them.", "values": {"filled_shells": {"Zn 3d": {"electrons_per_atom": 10.0, "centre_eV": -7.33, "lower_mark_eV": -7.5, "upper_mark_eV": -7.1}}, "states_at_the_fermi_level_per_eV_per_atom": 0.44, "mean_states_per_eV_per_atom_in_ranges_from_the_fermi_level": {"−1.5 to 0 eV": 0.48, "−0.3 to 0 eV": 0.49, "0 to 0.3 eV": 0.45, "0 to 1.5 eV": 0.46}, "shares_at_the_fermi_level_percent": {"Sr 4d": 44, "the rest": 55}, "states_at_the_fermi_level_per_eV_per_atom_of_its_element": {"Sr 4d": 0.68, "Zn 3d": 0.005}}, "structure": {"cell": {"a": 9.348, "b": 5.266, "c": 8.424, "beta": 121.47}, "sites": [["Sr", "4i", 0.2562, 0, 0.8396], ["Mg", "4i", 0.1791, 0, 0.377], ["Zn", "2a", 0, 0, 0], ["Zn", "4i", 0.4883, 0, 0.3383]], "relaxed_in": "r²SCAN", "starting_structure": "a calculated one from the Alexandria database"}, "ground_state": {"method": "r²SCAN", "program": "our DFT code", "energy_above_hull_meV_per_atom": 86, "magnetic_order": "none"}, "notes_on_the_results": {"notes": ["Within 1.5 eV of the Fermi level the density of states, per eV and atom and averaged over about 0.1 eV, is highest (0.62) at +0.80 eV. Within 1.5 eV of the Fermi level it is lowest (0.34) at +0.45 eV.", "The rest of the states lies in shells that aren't named, such as most elements' outer s, or in no orbital, as between the atoms. At the Fermi level it is so large that the named shells are a poor description. Most metals' empty p shells aren't projected on, so their neighbours' counts and shares take in part of that weight."]}, "run_times": {"this_property": ["Our DFT code, r²SCAN single point with density of states, 2 runs (7 atoms, 8×8×8 k-mesh, 15×15×15 k-mesh for the density of states): 35 to 38 s each on 16 vCPUs (AMD EPYC).", "Of these, the runs added for the analysis of the shells (methods run: r²SCAN) used 9.3 vCPU-minutes.", "Of these, the runs added for the analysis of the Fermi level (methods run: r²SCAN) used 10 vCPU-minutes.", "A calculation may also rest on runs that weren't added for it."]}}